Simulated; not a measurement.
{"formula": "Tl6SI4", "space_group": "P4/mnc", "property": "relaxed structure and ground state", "method": {"name": "MS2", "program": "VASP 6.6.1", "in_general": "The crystal is relaxed with density functional theory in VASP, a plane-wave PAW code, using MS2, a meta-GGA functional, with spin. DFT starts from a learned potential's guess (PET-MAD or PET-OMat) where that lies near the starting structure, and from the starting structure too where the guess goes far. A few collinear magnetic orders are tried wherever a moment survives, and the relaxation keeps the starting symmetry unless such an order lowers it. All this is at 0 K, for perfectly ordered crystals, without zero-point energy, spin–orbit coupling, a Hubbard U or long-range dispersion forces. VASP gives the energies, forces and stresses, and our own optimiser moves the atoms and the cell, with the stress corrected for the finite cutoff. In our tests, runs on one structure settled in states up to 0.17 eV per atom apart, and volumes were up to 8% too small.", "caveats": ["Spin–orbit coupling, which is left out, may narrow this gap. In our tests on 202 insulators with thallium, pooled over methods from PBE and r²SCAN to hybrids and G₀W₀, it took 0.15 eV off the gap in the median, and up to 1.0."]}, "structure": {"cell": {"a": 9.211, "c": 9.68}, "sites": [["Tl", "4e", 0, 0, 0.2987], ["Tl", "8h", 0.1002, 0.3083, 0], ["S", "2a", 0, 0, 0], ["I", "8g", 0.167, 0.667, 0.25]], "relaxed_in": "MS2", "starting_structure": "a measured one from the Crystallography Open Database", "before_relaxation": {"space_group": "P4/mnc", "cell": {"a": 9.176, "c": 9.588}, "sites": [["Tl", "4e", 0, 0, 0.2984], ["Tl", "8h", 0.1076, 0.3101, 0], ["S", "2a", 0, 0, 0], ["I", "8g", 0.1623, 0.6623, 0.25]]}}, "values": {"volume_Å3_per_atom": 37.33, "density_g_per_cm3": 7.14, "formation_energy_eV_per_atom": -0.513, "band_gap_eV": 1.65, "least_direct_gap_eV": 1.65, "magnetic_order": "none"}, "measured": ["Measured at an unlisted temperature: a = 9.176 Å and c = 9.588 Å (Nguyen et al., Chemistry of Materials, 2013; COD 4001792). The relaxed volume is 1.7% larger. In the measured cell, the relaxed fractional coordinates put every atom within 0.07 Å of its measured place."], "notes_on_the_results": {"notes": ["Relaxed Tl₆SI₄: space group P4/mnc, 22 atoms in the primitive cell, 37.33 Å³ per atom, 7.14 g/cm³", "Neighbours: Tl1 has 1 S at 2.89 Å and 4 I at 3.46 Å. Tl2 has 1 S at 2.99 Å, 6 I (2 at 3.46, 2 at 3.49 and 2 at 4.14 Å) and 5 Tl (1 at 3.99, 2 at 4.16 and 2 at 4.22 Å). S has 6 Tl (2 at 2.89 and 4 at 2.99 Å). I has 8 Tl (4 at 3.46, 2 at 3.49 and 2 at 4.14 Å). The shortest Tl–Tl distance is 3.90 Å.", "Formation energy: −0.513 eV per atom, from hcp Tl (space group P6_3/mmc), orthorhombic S₈ (space group Fddd) and solid I₂ (space group Cmce).", "Magnetism: no moments survive from a start with parallel spins.", "Band gap (MS2): 1.65 eV, direct, at Γ. Spin–orbit coupling, which is left out, may narrow this gap. In our tests on 202 insulators with thallium, pooled over methods from PBE and r²SCAN to hybrids and G₀W₀, it took 0.15 eV off the gap in the median, and up to 1.0."]}, "run_times": {"this_calculation": ["VASP, MS2 single point (22 atoms, 8 k-points, spin-polarised, light settings): 13 min on 4 vCPUs (AMD EPYC).", "The learned potential PET-OMat, finite-difference Hessian to precondition DFT's relaxation, 2 runs (22 atoms): 12 s each on 4 vCPUs (AMD EPYC).", "VASP, MS2 relaxation, 2 runs (22 atoms): 7.4 min (8 k-points, 4 steps) and 11 min (36 k-points, 3 steps) on 16 vCPUs.", "VASP, MS2 single point with band energies (22 atoms, 3×3×3 k-mesh, bands at 57 k-points): 20 min on 16 vCPUs (Intel Xeon).", "Together these used 11 vCPU-hours."]}}